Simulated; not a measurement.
{"formula": "Cs2NiSF6", "space_group": "I4/mmm", "property": "relaxed structure and formation energy", "method": {"name": "r²SCAN+U (U = 2.4 eV on Ni)", "program": "dft", "known_error": "On oxides and halides with a U in our tests, it missed measured formation enthalpies by 0.03 eV per atom and volumes by 1% on average. Its competing phases and elements may have used any of our builds. Put on one zero, their energies agreed within 0.13 meV per atom in nine of ten, but about one magnetic run in fifty ended in another state."}, "notes": ["A learned potential took the relaxation's first steps, and DFT finished it. No distortion of lower symmetry was looked for, except any that an order of spins or orbitals brings, so the crystal may be unstable against one.", "The hull is built from a list of measured and predicted phases of these elements, in the same method. Most of those were relaxed by a learned potential and then loosely by DFT, which in a few left the potential's cell as it was.", "The energies of the metals with a U, and of O₂, F₂ and Cl₂, each have a shift that is fitted to measured formation enthalpies.", "In our tests on fluorides of Cr and Co, the method favoured the metal's higher valence by about 0.2 eV per metal atom, which bears on the energy above the hull.", "A label such as F1 counts that element's sites, in the structure's order.", "The formation energy is relative to bcc Cs, Ni's fitted energy, orthorhombic S₈ and F₂'s fitted energy.", "Our list of phases has no other structure of this formula, so none was compared.", "Its gap is called direct or indirect in the zone of the magnetic cell, which is twice as large as the crystal's primitive cell and folds its bands.", "In our tests on five chlorides and bromides, the gap in r²SCAN with a U was up to 1.5 eV too narrow. We have tested no fluoride, whose gap may be several eV too narrow.", "r²SCAN+U can choose the wrong magnetic order, or give one to a crystal that really has none."], "structure": {"cell": {"a": 5.684, "c": 10.892}, "sites": [["Cs", "4d", 0, 0.5, 0.25], ["Ni", "2a", 0, 0, 0], ["S", "2b", 0, 0, 0.5], ["F", "4e", 0, 0, 0.1745], ["F", "8h", 0.2612, 0.2612, 0]], "relaxed_in": "r²SCAN+U (U = 2.4 eV on Ni)", "before_relaxation": {"source": "a calculated one from the Alexandria database", "space_group": "I4/mmm", "cell": {"a": 5.757, "c": 11.1}, "sites": [["Cs", "4d", 0, 0.5, 0.25], ["Ni", "2a", 0, 0, 0], ["S", "2b", 0, 0, 0.5], ["F", "4e", 0, 0, 0.1731], ["F", "8h", 0.2626, 0.2626, 0]]}}, "values": {"formation_energy_eV_per_atom": -2.19, "energy_above_hull_meV_per_atom": 178, "band_gap_eV": 2.79, "gap_is_direct": false, "least_direct_gap_eV": 2.83, "density_g_per_cm3": 4.44, "volume_Å3_per_atom": 17.59, "magnetic_order": "antiferromagnetic", "kind_of_order_is_decided_in_this_method": true, "net_moment_μB_per_formula_unit": 0.0, "dimensions_of_bonding": 3, "is_polar": false, "nearest_neighbours_Å": {"Ni–F": 1.9, "S–F": 1.92, "Cs–F": 2.96}, "neighbours": {"Cs": "12 F (4 at 2.96 and 8 at 3.39 Å)", "Ni": "6 F (2 at 1.90 and 4 at 2.10 Å) [NiF₆ octahedron, uneven bonds]", "S": "4 F at 1.92 Å", "F1": "1 Ni at 1.90 Å and 4 Cs at 2.96 Å", "F2": "1 S at 1.92 Å, 1 Ni at 2.10 Å (S–F–Ni 180°) and 4 Cs at 3.39 Å"}, "shortest_distances_of_other_pairs_Å": {"Cs–Ni": 3.94}, "lowest_mixture_of_other_formulas": [{"formula": "CsSF5", "space_group": "Pnma", "share_of_atoms": 0.35, "formation_energy_eV_per_atom": -2.159, "structure_is_by_analogy": true}, {"formula": "Cs4Ni3F10", "space_group": "Cmce", "share_of_atoms": 0.34, "formation_energy_eV_per_atom": -2.671, "structure_is_from": "the Materials Project"}, {"formula": "Cs7Ni4F15", "space_group": "P2_1/c", "share_of_atoms": 0.26, "formation_energy_eV_per_atom": -2.707, "structure_is_from": "the Materials Project"}, {"formula": "S", "share_of_atoms": 0.05}], "energy_above_that_mixture_meV_per_atom": 178}, "notes_on_the_results": {"notes": ["Through its 6 F, Ni shares corners with 4 S. Through its 4 F, S shares corners with 4 Ni. That count leaves out Cs.", "Occupations of the d shells' natural orbitals, out of 1 for each spin, with U = 2.4 eV on Ni: Ni, majority 1.00 × 3, 0.99, 0.98 and minority 1.00 × 3, 0.13, 0.07."]}, "run_times": {"relaxation_and_ground_state": ["The learned potential PET-OMat, first guess at the structure, which DFT may not use (10 atoms): 13 s on 4 vCPUs (AMD EPYC).", "r²SCAN+U single point, 9 runs: from 6 s (10 atoms, 75 k-points, light settings) to 19 s (10 atoms, 256 k-points, spin-polarised) on 4 vCPUs (Intel Xeon), summing to 1.9 min.", "r²SCAN+U single point (20 atoms, 128 k-points, spin-polarised): 80 s on 16 vCPUs (Intel Xeon).", "r²SCAN+U relaxation (10 atoms, 75 k-points, spin-polarised, 6 steps): 15 s on 4 vCPUs (Intel Xeon).", "r²SCAN+U single point with band energies, 3 runs (20 atoms, 128 k-points, spin-polarised): from 9 s (bands at 17 k-points) to 30 s (bands at 69 k-points) on 16 vCPUs, summing to 66 s.", "Together these used 48 vCPU-minutes."]}}